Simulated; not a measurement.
{"formula": "BaAuBi", "space_group": "P6_3/mmc", "property": "band gap", "method": {"name": "HSE06, without phonons or spin–orbit coupling, but for the values that name the coupling", "program": "dft", "known_error": "In our tests HSE06 closed several narrow gaps, of up to 0.3 eV, and an optical one of 0.75 eV. A zero can also be false where the real crystal has a lower symmetry."}, "caution": "The crystal's structure or ground state is in some doubt; see the notes after the results.", "values": {"band_gap_eV": 0.0, "band_gap_with_spin_orbit_eV": 0.0}, "structure": {"cell": {"a": 4.906, "c": 9.28}, "sites": [["Ba", "2a", 0, 0, 0], ["Au", "2c", "1/3", "2/3", 0.25], ["Bi", "2d", "1/3", "2/3", 0.75]], "relaxed_in": "r²SCAN+rVV10", "starting_structure": "a calculated one from the Open Quantum Materials Database"}, "ground_state": {"method": "r²SCAN+rVV10", "program": "dft", "energy_above_hull_meV_per_atom": 0, "band_gap_eV": 0.0, "band_gap_with_spin_orbit_eV": 0.0, "magnetic_order": "none"}, "notes_on_the_results": {"notes": ["The valence and conduction bands overlap, by at least 0.28 eV.", "When HSE06 is made self-consistent with spin–orbit coupling, any gap is still under 0.05 eV.", "The remaining notes are on the crystal's structure and ground state.", "Learned potentials relaxed some other structures of this formula and put them higher, and DFT didn't calculate them, so one may still be lower."]}, "run_times": {"this_property": ["HSE06 single point with band energies (6 atoms, 108 k-points, bands at 6 k-points): 29 s on 16 vCPUs (AMD EPYC).", "HSE06+SOC single point with band energies (6 atoms, 108 k-points, bands at 4 k-points): 4.1 min on 16 vCPUs (AMD EPYC).", "Together these used 74 vCPU-minutes."]}}